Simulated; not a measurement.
{"formula": "Sr3Ga8Ti3O20", "space_group": "P-1", "property": "Bader charges", "method": {"name": "r²SCAN+U (U = 1.4 eV on Ti), with Bader's analysis of the density", "program": "our DFT code", "known_error": "In our tests on over 100 crystals, our DFT code's and VASP's mean charges of an element differed by 0.01 e in the median, and by about 0.3 e at most, in perchlorates, where our DFT code's match a calculation with all the electrons."}, "notes": ["Sites are numbered by element in the order of the structure's list, and are given only where an element's atoms differ by 0.05 e or more.", "A Bader charge is not an oxidation state: in a salt it's usually smaller, and in an alloy it also counts how the atoms share the space.", "Our own script averages the atoms' charges, and gives any maximum of the density on a bond between two like atoms of a non-metal or metalloid to those atoms.", "The remaining notes are on the crystal's structure and ground state.", "The crystal's structure is within 0.1 Å of space group C2/m.", "r²SCAN+U can choose the wrong magnetic order, or give one to a crystal that really has none.", "A U can give moments to a compound with one d electron that really has none, as it does the metal SrVO₃, and VO₂, whose ions really pair.", "With a U, an order of the d orbitals can distort a crystal far more than it really does."], "caution": "The crystal's structure or ground state is in some doubt; see the notes after the results.", "values": {"mean_charges_e": {"Sr": 1.69, "Ga": 1.93, "Ti": 2.18, "O": -1.35}, "charges_of_unlike_sites_e": {"Ti1": 2.37, "Ti2": 2.09}, "mean_basin_volumes_Å3": {"Sr": 18.5, "Ga": 8.8, "Ti": 7.6, "O": 15.0}}, "structure": {"cell": {"a": 5.132, "b": 9.773, "c": 9.831, "alpha": 73.65, "beta": 75.32, "gamma": 75.4}, "sites": [["Sr", "1a", 0, 0, 0], ["Sr", "2i", 0.2877, 0.7211, 0.7243], ["Ga", "2i", 0.1679, 0.5766, 0.1409], ["Ga", "2i", 0.1693, 0.1404, 0.5759], ["Ga", "2i", 0.3437, 0.0118, 0.2788], ["Ga", "2i", 0.3481, 0.2786, 0.0101], ["Ti", "1g", 0, 0.5, 0.5], ["Ti", "2i", 0.4932, 0.3651, 0.6353], ["O", "2i", 0.01, 0.7164, 0.997], ["O", "2i", 0.0144, 0.9956, 0.7155], ["O", "2i", 0.0954, 0.6943, 0.4563], ["O", "2i", 0.0985, 0.4612, 0.6951], ["O", "2i", 0.3543, 0.1245, 0.3956], ["O", "2i", 0.3554, 0.3958, 0.1235], ["O", "2i", 0.3893, 0.4371, 0.4297], ["O", "2i", 0.4211, 0.67, 0.1654], ["O", "2i", 0.4307, 0.1658, 0.6644], ["O", "2i", 0.4969, 0.9062, 0.9045]], "relaxed_in": "r²SCAN+U (U = 1.4 eV on Ti)", "starting_structure": "a calculated one from the Materials Project"}, "ground_state": {"method": "r²SCAN+U", "program": "our DFT code", "energy_above_hull_meV_per_atom": 48, "magnetic_order": "antiferromagnetic", "kind_of_order_is_decided_in_this_method": false}, "notes_on_the_results": {"notes": ["The remaining notes are on the crystal's structure and ground state.", "The crystal's relaxation began in space group C2/m with 34 atoms in the primitive cell, and didn't keep that symmetry.", "Against the structure on which the magnetic orders were first compared, the lowest one's relaxation strains the crystal by up to 1.2% and shifts atoms by up to 0.11 Å."]}, "run_times": {"this_property": ["Our DFT code, r²SCAN+U single point with Bader charges (68 atoms, 48 k-points, spin-polarised): 8.7 min on 16 vCPUs (AMD EPYC)."]}}